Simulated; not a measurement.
{"formula": "In5Cl4F3", "space_group": "C2/m", "property": "effective masses", "method": {"name": "r²SCAN+rVV10 without spin–orbit coupling or phonons, as the bare bands' conductivity masses, averaged over each edge's carriers at 300 K", "program": "The DFT code and BoltzTraP2 26.3.1", "known_error": "In our tests against HSE06 with spin–orbit coupling, r²SCAN's mean masses were 8% off for the electrons of 12 semiconductors and 13% off for the holes of nine, which were mostly too light."}, "notes": ["A carrier's mass is the harmonic mean over directions.", "The distance to the next band is the least at one k-point, among the states within 0.1 eV of the edge.", "Spin–orbit coupling on its heavy atoms can change the masses markedly.", "Coordinates of k are in the reciprocal axes of the conventional cell.", "The remaining notes are on the crystal's structure and ground state.", "The gap of a halide in r²SCAN+rVV10 is typically 25 to 35% too narrow, by our tests."], "caution": "The crystal's structure or ground state is in some doubt; see the notes after the results.", "values": {"electron_mass_mₑ": 0.54, "electron_masses_by_direction_mₑ": {"along b": 0.45, "at 3° from a": 0.55, "at 3° from the normal to the ab plane": 0.64}, "electron_mass_within_layers_mₑ": 0.53, "electron_density_of_states_mass_mₑ": 0.88, "effective_density_of_conduction_states_at_300_K_per_cm3": 2.1e+19, "conduction_bottom_at": "near k = (0, 0.45, 0)", "distance_to_the_next_conduction_band_eV": 0.37, "hole_mass_mₑ": 0.96, "hole_masses_by_direction_mₑ": {"at 12° from the normal to the bc plane": 0.64, "at 12° from c": 1.1, "along b": 1.6}, "hole_mass_within_layers_mₑ": 1.2, "hole_density_of_states_mass_mₑ": 1.1, "effective_density_of_valence_states_at_300_K_per_cm3": 2.8e+19, "valence_top_at": "Γ", "distance_to_the_next_valence_band_eV": 0.65}, "structure": {"cell": {"a": 15.032, "b": 4.238, "c": 12.536, "beta": 131.31}, "sites": [["In", "2a", 0, 0, 0], ["In", "4i", 0.3408, 0, 0.2919], ["In", "4i", 0.4142, 0, 0.6923], ["Cl", "4i", 0.1281, 0, 0.9456], ["Cl", "4i", 0.148, 0, 0.534], ["F", "2b", 0, 0.5, 0], ["F", "4i", 0.152, 0, 0.2184]], "relaxed_in": "r²SCAN+rVV10", "starting_structure": "a calculated one from the Alexandria database"}, "ground_state": {"method": "r²SCAN+rVV10", "program": "dft", "energy_above_hull_meV_per_atom": 47, "magnetic_order": "none"}, "notes_on_the_results": {"notes": ["The remaining notes are on the crystal's structure and ground state.", "The crystal's relaxation moved far from the starting structure."]}, "run_times": {"this_property": ["r²SCAN+rVV10 single point with band energies, 5 runs (12 atoms, 36 k-points): from 5 s (bands at 55 k-points) to 16 s (bands at 275 k-points) on 16 vCPUs, summing to 49 s.", "BoltzTraP2, band interpolation and Boltzmann transport (12 atoms, 3 bands, 551 irreducible k-points): 4 s on 4 vCPUs (Intel Xeon).", "Together these used 13 vCPU-minutes."]}}